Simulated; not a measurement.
{"formula": "InGaP2", "space_group": "R3m", "property": "point defect", "of": {"defect": "C on P's site", "site": ["P", "3a", 0, 0, 0.6187]}, "method": {"name": "r²SCAN supercell at one k-point, searched from several starting structures in PBEsol, corrected for its size, and set against HSE06's band edges", "program": "VASP 6.6.1, with our DFT code for the band edges and the permittivity, and pydefect 0.10.1 for the correction", "known_error": "Twenty-four acceptors' levels were 0.26 eV from measured ones on average, and mostly too deep; formation energies were 0.5 eV off for Schottky and Frenkel pairs, nearly all in halides, and a like calculation of neutral oxygen vacancies was 0.8 eV off."}, "notes": ["Charges from +1 to −1 were calculated, in a supercell of 48 atoms whose images lie 10.6 Å apart. There, at one mean-value k-point, away from Γ, VASP relaxed eleven defect structures with PBEsol, and then, with r²SCAN, the best at each charge that the defect held. A relaxation stops, often at its first step in the second functional, once it is predicted to gain under 4 meV more in the first or 8 meV in the second, and that gain is counted. One that runs out of steps may have up to 50 meV left. The size correction (after Kumagai and Oba) uses a static permittivity of 12.2 to 12.4 by axis. Of two sites it is on the one that is lowest at a charge of −1, by 0.43 eV in PBEsol. Its other charges were started only there, and on another site its levels may differ.", "Only the nearest neighbours are listed, so longer bonds may be left out."], "caution": "Some of these results are doubtful; see the notes after them.", "structure": {"cell": {"a": 4.014, "c": 19.761}, "sites": [["In", "3a", 0, 0, 0], ["Ga", "3a", 0, 0, 0.4997], ["P", "3a", 0, 0, 0.1293], ["P", "3a", 0, 0, 0.6187]], "relaxed_in": "r²SCAN", "starting_structure": "a calculated one from the Materials Project"}, "values": {"host_band_gap_eV": 1.49, "stable_charges": [0, -1], "transition_levels": [{"charges": "0/-1", "above_valence_band_eV": 0.04, "below_conduction_band_eV": 1.45, "kind": "shallow acceptor"}], "formation_energy_with_fermi_level_at_valence_band_top_eV": {"0": 2.43, "-1": 2.47}, "formation_energy_with_fermi_level_in_mid_gap_eV": 1.73, "growth_for_these_energies": {"favours_the_defect": "most", "chemical_potentials_from_elements_at_0_K_eV": {"C": 0.0, "P": -0.76}, "in_equilibrium_with": ["the phases into which the crystal would decompose, in its place", "elemental C", "elemental In", "solid InP from the Materials Project"]}}, "ground_state": {"method": "r²SCAN", "program": "our DFT code", "energy_above_hull_meV_per_atom": 42, "magnetic_order": "none"}, "notes_on_the_results": {"notes": ["Aligned by the mean electrostatic potential, HSE06's valence-band top lies 0.25 eV below r²SCAN's, and its conduction-band bottom 0.17 eV above r²SCAN's, whose gap is 1.07 eV with the supercell's settings. Unless it is said below, a deep level stays put while those edges move, so its depth changes by that edge's shift.", "The level (0/−1) is shallow: no deeper state of its hole was found by a search that began in PBEsol, and a hydrogen-like model with a calculated band mass of 0.44 free-electron masses binds it by roughly 0.039 eV.", "At a charge of −1, it has 1 Ga at 2.00 Å and 3 In at 2.19 Å, where P had 1 Ga at 2.35 Å and 3 In at 2.50 Å.", "These energies put the crystal 42 meV per atom above its competing phases of other formulas, so it is taken as level with them, which narrows the chemical potentials' range or fixes them.", "With the Fermi level at the valence-band top, the formation energy is 4.05 eV at a charge of +1. By these runs that charge is never stable, and in a larger cell the defect may not keep it.", "The remaining notes are on the crystal's structure and ground state.", "Another structure of this formula, one from Alexandria in space group I-42d, lies 30 meV per atom below the crystal.", "At its size, the gap in r²SCAN is typically 20 to 40% too narrow, by our tests, and can be under half the real one."]}, "run_times": {"this_property": ["Our DFT code, r²SCAN single point (4 atoms, 108 k-points): 6 s on 4 vCPUs (AMD EPYC).", "Our DFT code, HSE06 single point with band energies (4 atoms, 196 k-points, bands at 1 k-point): 26 s on 16 vCPUs (AMD EPYC).", "Our DFT code, r²SCAN single point with band energies (4 atoms, 196 k-points, bands at 4 k-points): 5 s on 4 vCPUs (AMD EPYC).", "Our DFT code, r²SCAN DFPT Γ-point phonons, permittivity and Born charges with their ground state (4 atoms, 256 k-points, 864-point k-mesh for the density and further k-points of its own for the field's response): 25 s on 16 vCPUs (AMD EPYC).", "pydefect, finite-size charge corrections, 10 runs: 2 to 3 s each on 4 vCPUs (AMD EPYC), summing to 24 s.", "Its runs, timed or not, include those on the perfect crystal, and any on an element, but not those behind its hull of competing phases."]}}